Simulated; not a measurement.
{"series": "F on O in In₂O₃", "what_changes": "the dopant's concentration, and with it the shape of its ordered array", "about": "These values are gathered from the members' own records, and the series may have further members that aren't given here. A pair of members is compared in the methods that have both. The methods disagree on it if two put it in opposite orders, each by more than any stated margin, and it's otherwise too close to tell if one is within that margin. Signs are counted likewise. A percentage is null where the mean size is within the margin. Agreement between methods doesn't show that they're right.", "quantities": [{"quantity": "free electrons for each dopant, with holes negative", "methods_and_checks": ["Plane-wave PAW calculations in VASP 6.6.1 (our patched build) of ordered supercells with the undoped lattice, on r²SCAN's structures (with rVV10 in a layered host), with no spin–orbit coupling. Our own script unfolds their bands onto the host's."], "members": [{"member": "1.04% of the O sites (4.8×10²⁰ cm⁻³)", "r²SCAN": 1.0, "TASK": 1.0, "LAK": 1.0}, {"member": "2.08% of the O sites (9.5×10²⁰ cm⁻³)", "HSE06": 1.0, "r²SCAN": 1.0, "TASK": 1.0, "LAK": 1.0}, {"member": "4.17% of the O sites (1.9×10²¹ cm⁻³)", "HSE06": 1.0, "r²SCAN": 1.0, "TASK": 1.0, "LAK": 1.0}], "agreement": {"margin": 0.15, "all methods": {"on_each_member's_sign": {"agree": 3, "disagree": 0}, "on_each_pair's_order": {"agree": 0, "disagree": 0, "too_close_to_tell": 3}}, "TASK against r²SCAN": {"on_each_member's_sign": {"agree": 3, "disagree": 0}, "on_each_pair's_order": {"agree": 0, "disagree": 0, "too_close_to_tell": 3}, "mean_difference": 0.0, "mean_absolute_difference_as_percent_of_the_mean_size": 0.0, "mean_absolute_difference_in_changes_between_members_as_percent_of_their_mean_size": null}, "LAK against r²SCAN": {"on_each_member's_sign": {"agree": 3, "disagree": 0}, "on_each_pair's_order": {"agree": 0, "disagree": 0, "too_close_to_tell": 3}, "mean_difference": 0.0, "mean_absolute_difference_as_percent_of_the_mean_size": 0.0, "mean_absolute_difference_in_changes_between_members_as_percent_of_their_mean_size": null}, "HSE06 against r²SCAN": {"on_each_member's_sign": {"agree": 2, "disagree": 0}, "on_each_pair's_order": {"agree": 0, "disagree": 0, "too_close_to_tell": 1}, "mean_difference": 0.0, "mean_absolute_difference_as_percent_of_the_mean_size": 0.0, "mean_absolute_difference_in_changes_between_members_as_percent_of_their_mean_size": null}}}, {"quantity": "the change in the gap between the host's band edges, at the undoped lattice, in eV", "methods_and_checks": ["Plane-wave PAW calculations in VASP 6.6.1 (our patched build) of ordered supercells with the undoped lattice, on r²SCAN's structures (with rVV10 in a layered host), with no spin–orbit coupling. Our own script unfolds their bands onto the host's. None of these functionals has the carriers' dynamical screening, which narrows a real doped crystal's gap, and only the hybrid has part of their exchange. The gap's narrowing by carriers missed our check: for Si in β-Ga₂O₃ and Zn in GaAs, HSE06 gave only about 12% of that inferred from measurements, and the meta-GGAs about 5%. For 11 isovalent dopants in tetrahedral hosts and In₂O₃, HSE06's change of gap, with the lattice free, always had the measured sign, and a median error of 0.02 eV, or 18% (15 to 34% in the meta-GGAs). It missed our check on the differences between one host's dopants. The array's shape matters. For 147 dopants in two shapes of cell, scaled to one concentration, r²SCAN's change of gap differed by a median of 0.012 eV (28% of it), and for one in ten by over 0.04 eV, or more than its own size. The edges are the host's own, at 0.19 of the way from Γ to H and at Γ, and each is the mean of any states that the dopant splits, at one k-point of the cell. Its own states, a split-off one or another valley may lie further into the gap."], "members": [{"member": "1.04% of the O sites (4.8×10²⁰ cm⁻³)", "r²SCAN": -0.028, "TASK": -0.042, "LAK": -0.026}, {"member": "2.08% of the O sites (9.5×10²⁰ cm⁻³)", "HSE06": -0.136, "r²SCAN": -0.05, "TASK": -0.079, "LAK": -0.045}, {"member": "4.17% of the O sites (1.9×10²¹ cm⁻³)", "HSE06": -0.243, "r²SCAN": -0.086, "TASK": -0.133, "LAK": -0.076}], "agreement": {"margin": 0.01, "all methods": {"on_each_member's_sign": {"agree": 3, "disagree": 0}, "on_each_pair's_order": {"agree": 3, "disagree": 0}}, "TASK against r²SCAN": {"on_each_member's_sign": {"agree": 3, "disagree": 0}, "on_each_pair's_order": {"agree": 3, "disagree": 0}, "mean_difference": -0.03, "mean_absolute_difference_as_percent_of_the_mean_size": 54.9, "mean_absolute_difference_in_changes_between_members_as_percent_of_their_mean_size": 56.9}, "LAK against r²SCAN": {"on_each_member's_sign": {"agree": 3, "disagree": 0}, "on_each_pair's_order": {"agree": 3, "disagree": 0}, "mean_difference": 0.00567, "mean_absolute_difference_as_percent_of_the_mean_size": 10.4, "mean_absolute_difference_in_changes_between_members_as_percent_of_their_mean_size": 13.8}, "HSE06 against r²SCAN": {"on_each_member's_sign": {"agree": 2, "disagree": 0}, "on_each_pair's_order": {"agree": 1, "disagree": 0}, "mean_difference": -0.121, "mean_absolute_difference_as_percent_of_the_mean_size": 178.7, "mean_absolute_difference_in_changes_between_members_as_percent_of_their_mean_size": 197.2}}}, {"quantity": "the change in the gap once the lattice is free, in eV", "methods_and_checks": ["Plane-wave PAW calculations in VASP 6.6.1 (our patched build) of ordered supercells with the undoped lattice, on r²SCAN's structures (with rVV10 in a layered host), with no spin–orbit coupling. Our own script unfolds their bands onto the host's. None of these functionals has the carriers' dynamical screening, which narrows a real doped crystal's gap, and only the hybrid has part of their exchange. The gap's narrowing by carriers missed our check: for Si in β-Ga₂O₃ and Zn in GaAs, HSE06 gave only about 12% of that inferred from measurements, and the meta-GGAs about 5%. For 11 isovalent dopants in tetrahedral hosts and In₂O₃, HSE06's change of gap, with the lattice free, always had the measured sign, and a median error of 0.02 eV, or 18% (15 to 34% in the meta-GGAs). It missed our check on the differences between one host's dopants. The array's shape matters. For 147 dopants in two shapes of cell, scaled to one concentration, r²SCAN's change of gap differed by a median of 0.012 eV (28% of it), and for one in ten by over 0.04 eV, or more than its own size. The edges are the host's own, at 0.19 of the way from Γ to H and at Γ, and each is the mean of any states that the dopant splits, at one k-point of the cell. Its own states, a split-off one or another valley may lie further into the gap. To that is added the undoped host's change of gap, in r²SCAN, under the strain that would free the doped cell."], "members": [{"member": "1.04% of the O sites (4.8×10²⁰ cm⁻³)", "r²SCAN": -0.047, "TASK": -0.061, "LAK": -0.045}, {"member": "2.08% of the O sites (9.5×10²⁰ cm⁻³)", "HSE06": -0.174, "r²SCAN": -0.088, "TASK": -0.116, "LAK": -0.083}, {"member": "4.17% of the O sites (1.9×10²¹ cm⁻³)", "HSE06": -0.316, "r²SCAN": -0.159, "TASK": -0.206, "LAK": -0.149}], "agreement": {"margin": 0.01, "all methods": {"on_each_member's_sign": {"agree": 3, "disagree": 0}, "on_each_pair's_order": {"agree": 3, "disagree": 0}}, "TASK against r²SCAN": {"on_each_member's_sign": {"agree": 3, "disagree": 0}, "on_each_pair's_order": {"agree": 3, "disagree": 0}, "mean_difference": -0.0297, "mean_absolute_difference_as_percent_of_the_mean_size": 30.3, "mean_absolute_difference_in_changes_between_members_as_percent_of_their_mean_size": 29.5}, "LAK against r²SCAN": {"on_each_member's_sign": {"agree": 3, "disagree": 0}, "on_each_pair's_order": {"agree": 3, "disagree": 0}, "mean_difference": 0.00567, "mean_absolute_difference_as_percent_of_the_mean_size": 5.8, "mean_absolute_difference_in_changes_between_members_as_percent_of_their_mean_size": 7.1}, "HSE06 against r²SCAN": {"on_each_member's_sign": {"agree": 2, "disagree": 0}, "on_each_pair's_order": {"agree": 1, "disagree": 0}, "mean_difference": -0.121, "mean_absolute_difference_as_percent_of_the_mean_size": 98.4, "mean_absolute_difference_in_changes_between_members_as_percent_of_their_mean_size": 100.0}}}, {"quantity": "the Fermi level's depth into the conduction band, in eV", "methods_and_checks": ["Plane-wave PAW calculations in VASP 6.6.1 (our patched build) of ordered supercells with the undoped lattice, on r²SCAN's structures (with rVV10 in a layered host), with no spin–orbit coupling. Our own script unfolds their bands onto the host's. The rise of the absorption edge, or of the Fermi level over the valence edge, missed our check: for 10 donors in oxides and GaN, HSE06's was always above the measured one, by a median of 0.24 eV, or 82%, and the meta-GGAs' by 0.23 to 0.29 eV. It had the right order in 39 of the 41 pairs of one lab's samples that differ by over 0.05 eV. Between two shapes of cell, for 120 donors and acceptors in r²SCAN, the dopant's effect on the Fermi level differed by a median of 0.006 eV (2% of its depth), and for one in ten by over 0.04 eV (9%). Its effect on the mass differed by under 4% of the mass for nine in ten."], "members": [{"member": "1.04% of the O sites (4.8×10²⁰ cm⁻³)", "r²SCAN": 0.843, "TASK": 0.757, "LAK": 0.81}, {"member": "2.08% of the O sites (9.5×10²⁰ cm⁻³)", "HSE06": 1.218, "r²SCAN": 1.201, "TASK": 1.108, "LAK": 1.163}, {"member": "4.17% of the O sites (1.9×10²¹ cm⁻³)", "HSE06": 1.759, "r²SCAN": 1.688, "TASK": 1.596, "LAK": 1.647}], "agreement": {"margin": 0.03, "all methods": {"on_each_member's_sign": {"agree": 3, "disagree": 0}, "on_each_pair's_order": {"agree": 3, "disagree": 0}}, "TASK against r²SCAN": {"on_each_member's_sign": {"agree": 3, "disagree": 0}, "on_each_pair's_order": {"agree": 3, "disagree": 0}, "mean_difference": -0.0903, "mean_absolute_difference_as_percent_of_the_mean_size": 7.3, "mean_absolute_difference_in_changes_between_members_as_percent_of_their_mean_size": 0.8}, "LAK against r²SCAN": {"on_each_member's_sign": {"agree": 3, "disagree": 0}, "on_each_pair's_order": {"agree": 3, "disagree": 0}, "mean_difference": -0.0373, "mean_absolute_difference_as_percent_of_the_mean_size": 3.0, "mean_absolute_difference_in_changes_between_members_as_percent_of_their_mean_size": 0.9}, "HSE06 against r²SCAN": {"on_each_member's_sign": {"agree": 2, "disagree": 0}, "on_each_pair's_order": {"agree": 1, "disagree": 0}, "mean_difference": 0.044, "mean_absolute_difference_as_percent_of_the_mean_size": 3.0, "mean_absolute_difference_in_changes_between_members_as_percent_of_their_mean_size": 11.1}}}, {"quantity": "the electrons' optical mass, in free electron masses", "methods_and_checks": ["Plane-wave PAW calculations in VASP 6.6.1 (our patched build) of ordered supercells with the undoped lattice, on r²SCAN's structures (with rVV10 in a layered host), with no spin–orbit coupling. Our own script unfolds their bands onto the host's. The masses missed our check against measured plasma energies: for 10 pairs of host and dopant, HSE06's median error was 32%, and the meta-GGAs' 19 to 34%. In HSE06, Mo in In₂O₃ got no mass, and counts as a miss. P in Ge was within 1%, Sn in In₂O₃ about 10% too light, C in GaAs 45% too heavy, and Nb in SrTiO₃ 65% too light. Two labs' masses for Al in ZnO themselves differ by a factor of 1.8. Between two shapes of cell, for 120 donors and acceptors in r²SCAN, the dopant's effect on the Fermi level differed by a median of 0.006 eV (2% of its depth), and for one in ten by over 0.04 eV (9%). Its effect on the mass differed by under 4% of the mass for nine in ten."], "members": [{"member": "1.04% of the O sites (4.8×10²⁰ cm⁻³)", "r²SCAN": 0.33, "TASK": 0.345, "LAK": 0.335}, {"member": "2.08% of the O sites (9.5×10²⁰ cm⁻³)", "HSE06": 0.37, "r²SCAN": 0.391, "TASK": 0.397, "LAK": 0.394}, {"member": "4.17% of the O sites (1.9×10²¹ cm⁻³)", "HSE06": 0.429, "r²SCAN": 0.464, "TASK": 0.46, "LAK": 0.463}], "agreement": {"margin": 0.03, "all methods": {"on_each_member's_sign": {"agree": 3, "disagree": 0}, "on_each_pair's_order": {"agree": 3, "disagree": 0}}, "TASK against r²SCAN": {"on_each_member's_sign": {"agree": 3, "disagree": 0}, "on_each_pair's_order": {"agree": 3, "disagree": 0}, "mean_difference": 0.00567, "mean_absolute_difference_as_percent_of_the_mean_size": 2.1, "mean_absolute_difference_in_changes_between_members_as_percent_of_their_mean_size": 14.2}, "LAK against r²SCAN": {"on_each_member's_sign": {"agree": 3, "disagree": 0}, "on_each_pair's_order": {"agree": 3, "disagree": 0}, "mean_difference": 0.00233, "mean_absolute_difference_as_percent_of_the_mean_size": 0.8, "mean_absolute_difference_in_changes_between_members_as_percent_of_their_mean_size": 4.5}, "HSE06 against r²SCAN": {"on_each_member's_sign": {"agree": 2, "disagree": 0}, "on_each_pair's_order": {"agree": 1, "disagree": 0}, "mean_difference": -0.028, "mean_absolute_difference_as_percent_of_the_mean_size": 6.5, "mean_absolute_difference_in_changes_between_members_as_percent_of_their_mean_size": 19.2}}}, {"quantity": "the electrons' optical mass over that of the undoped host's rigid bands with as many, less one, in %", "methods_and_checks": ["Plane-wave PAW calculations in VASP 6.6.1 (our patched build) of ordered supercells with the undoped lattice, on r²SCAN's structures (with rVV10 in a layered host), with no spin–orbit coupling. Our own script unfolds their bands onto the host's. Between two shapes of cell, for 120 donors and acceptors in r²SCAN, the dopant's effect on the Fermi level differed by a median of 0.006 eV (2% of its depth), and for one in ten by over 0.04 eV (9%). Its effect on the mass differed by under 4% of the mass for nine in ten."], "members": [{"member": "1.04% of the O sites (4.8×10²⁰ cm⁻³)", "r²SCAN": 0.0, "TASK": 0.0, "LAK": 0.0}, {"member": "2.08% of the O sites (9.5×10²⁰ cm⁻³)", "HSE06": -1.0, "r²SCAN": 1.0, "TASK": 0.0, "LAK": 1.0}, {"member": "4.17% of the O sites (1.9×10²¹ cm⁻³)", "HSE06": -2.0, "r²SCAN": 0.0, "TASK": 0.0, "LAK": 0.0}], "agreement": {"margin": 8.0, "all methods": {"on_each_member's_sign": {"agree": 0, "disagree": 0, "too_close_to_tell": 3}, "on_each_pair's_order": {"agree": 0, "disagree": 0, "too_close_to_tell": 3}}, "TASK against r²SCAN": {"on_each_member's_sign": {"agree": 0, "disagree": 0, "too_close_to_tell": 3}, "on_each_pair's_order": {"agree": 0, "disagree": 0, "too_close_to_tell": 3}, "mean_difference": -0.333, "mean_absolute_difference_as_percent_of_the_mean_size": null, "mean_absolute_difference_in_changes_between_members_as_percent_of_their_mean_size": null}, "LAK against r²SCAN": {"on_each_member's_sign": {"agree": 0, "disagree": 0, "too_close_to_tell": 3}, "on_each_pair's_order": {"agree": 0, "disagree": 0, "too_close_to_tell": 3}, "mean_difference": 0.0, "mean_absolute_difference_as_percent_of_the_mean_size": null, "mean_absolute_difference_in_changes_between_members_as_percent_of_their_mean_size": null}, "HSE06 against r²SCAN": {"on_each_member's_sign": {"agree": 0, "disagree": 0, "too_close_to_tell": 2}, "on_each_pair's_order": {"agree": 0, "disagree": 0, "too_close_to_tell": 1}, "mean_difference": -2.0, "mean_absolute_difference_as_percent_of_the_mean_size": null, "mean_absolute_difference_in_changes_between_members_as_percent_of_their_mean_size": null}}}, {"quantity": "the rise of the vertical absorption edge with electrons, at the undoped lattice, in eV", "methods_and_checks": ["Plane-wave PAW calculations in VASP 6.6.1 (our patched build) of ordered supercells with the undoped lattice, on r²SCAN's structures (with rVV10 in a layered host), with no spin–orbit coupling. Our own script unfolds their bands onto the host's. None of these functionals has the carriers' dynamical screening, which narrows a real doped crystal's gap, and only the hybrid has part of their exchange. The rise of the absorption edge, or of the Fermi level over the valence edge, missed our check: for 10 donors in oxides and GaN, HSE06's was always above the measured one, by a median of 0.24 eV, or 82%, and the meta-GGAs' by 0.23 to 0.29 eV. It had the right order in 39 of the 41 pairs of one lab's samples that differ by over 0.05 eV."], "members": [{"member": "1.04% of the O sites (4.8×10²⁰ cm⁻³)", "r²SCAN": 0.819, "TASK": 0.721, "LAK": 0.788}, {"member": "2.08% of the O sites (9.5×10²⁰ cm⁻³)", "HSE06": 1.092, "r²SCAN": 1.163, "TASK": 1.043, "LAK": 1.128}, {"member": "4.17% of the O sites (1.9×10²¹ cm⁻³)", "HSE06": 1.537, "r²SCAN": 1.624, "TASK": 1.488, "LAK": 1.591}], "agreement": {"margin": 0.03, "all methods": {"on_each_member's_sign": {"agree": 3, "disagree": 0}, "on_each_pair's_order": {"agree": 3, "disagree": 0}}, "TASK against r²SCAN": {"on_each_member's_sign": {"agree": 3, "disagree": 0}, "on_each_pair's_order": {"agree": 3, "disagree": 0}, "mean_difference": -0.118, "mean_absolute_difference_as_percent_of_the_mean_size": 9.8, "mean_absolute_difference_in_changes_between_members_as_percent_of_their_mean_size": 4.7}, "LAK against r²SCAN": {"on_each_member's_sign": {"agree": 3, "disagree": 0}, "on_each_pair's_order": {"agree": 3, "disagree": 0}, "mean_difference": -0.033, "mean_absolute_difference_as_percent_of_the_mean_size": 2.7, "mean_absolute_difference_in_changes_between_members_as_percent_of_their_mean_size": 0.5}, "HSE06 against r²SCAN": {"on_each_member's_sign": {"agree": 2, "disagree": 0}, "on_each_pair's_order": {"agree": 1, "disagree": 0}, "mean_difference": -0.079, "mean_absolute_difference_as_percent_of_the_mean_size": 5.7, "mean_absolute_difference_in_changes_between_members_as_percent_of_their_mean_size": 3.5}}}, {"quantity": "the lattice's mean linear strain over the dopants' density, in Å³", "methods_and_checks": ["r²SCAN in VASP 6.6.1 (our patched build): the stress of an ordered supercell, relaxed at the undoped lattice, over the host's stiffness. Against measured lattices, for 17 dopants in Si, Ge, diamond, GaAs, GaSb and two oxides, the median error in the strain over the dopants' density was 0.25 Å³, or 9%, with every sign right, which passed our check. In those oxides, Nb's in SrTiO₃ was 1% too large, and Sn's in In₂O₃ 37% too small. It has no layered host."], "members": [{"member": "1.04% of the O sites (4.8×10²⁰ cm⁻³)", "r²SCAN": 2.34}, {"member": "2.08% of the O sites (9.5×10²⁰ cm⁻³)", "r²SCAN": 2.3}, {"member": "4.17% of the O sites (1.9×10²¹ cm⁻³)", "r²SCAN": 2.24}]}]}